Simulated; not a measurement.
{"material": "amorphous Ge₂₁Te₇₉", "nominal_atomic_percent": {"Ge": 21.0, "Te": 79.0}, "how_its_cells_were_made": "A learned potential (a NEP) cooled 6 melts of about 100 atoms (starting temperature 1200 K) at 0.7 K/ps, under 0.3 GPa, and another, PET-MAD, annealed them. VASP, in r²SCAN+rVV10 without spin, then relaxed each glass's atoms and volume at 0 K. The melts were cooled under a load, which was chosen to bring six trial glasses near their measured densities. So fast a quench leaves more disorder than a real glass has, and the composition may really crystallise or unmix.", "cell": "Number 3 of 6. One cell's values scatter about the glass's.", "atoms_in_the_cell": {"Ge": 21, "Te": 79}, "structure": {"method": "A learned potential's quench, last relaxed in r²SCAN+rVV10 by our DFT code.", "cubic_cell_side_angstrom": 15.161, "positions_angstrom": {"Ge": [[10.64, 10.8, 4.13], [8.37, 3.28, 5.56], [10.96, 7.7, 14.94], [9.03, 12.53, 7.19], [5.21, 2.95, 3.75], [9.32, 0.05, 14.82], [0.23, 7.21, 0.33], [3.76, 4.32, 9.92], [3.14, 0.41, 10.99], [10.08, 14.88, 7.08], [2.9, 12.52, 3.26], [7.3, 12.62, 14.05], [14.56, 0.58, 12.59], [0.69, 14.07, 8.81], [6.1, 10.54, 2.28], [6.81, 12.22, 4.02], [5.59, 3.31, 12.6], [1.53, 12.35, 12.6], [3.02, 1.4, 6.63], [6.58, 8.64, 13.61], [12.36, 2.2, 0.22]], "Te": [[12.38, 9.96, 12.1], [8.94, 2.41, 13.76], [14.73, 4.53, 11.58], [0.21, 7.02, 2.88], [0.52, 1.26, 10.21], [14.07, 13.24, 12.53], [13.95, 4.85, 6.97], [2.09, 8.78, 5.65], [11.45, 15.02, 9.36], [5.3, 9.79, 8.01], [10.36, 6.45, 6.32], [0.96, 1.1, 14.72], [12.56, 2.35, 8.86], [3.17, 7.69, 3.27], [8.38, 10.47, 5.54], [4.73, 0.48, 4.65], [11.3, 0.5, 4.9], [11.83, 10.16, 14.78], [0.55, 9.71, 12.0], [7.06, 14.38, 0.78], [13.75, 13.21, 3.62], [4.02, 11.59, 1.11], [9.63, 13.31, 12.99], [0.63, 9.71, 14.82], [4.01, 6.06, 0.4], [1.46, 4.78, 7.76], [3.46, 7.63, 7.72], [5.23, 12.36, 12.43], [6.36, 2.82, 15.07], [4.96, 1.44, 9.25], [10.66, 6.16, 9.13], [12.52, 11.77, 5.7], [0.56, 13.76, 0.73], [1.57, 3.03, 5.03], [11.62, 8.58, 3.25], [6.58, 13.13, 7.94], [0.55, 11.27, 3.12], [3.02, 3.03, 12.24], [7.82, 10.33, 0.18], [13.8, 12.45, 8.85], [2.48, 15.05, 2.7], [4.0, 14.63, 13.38], [13.05, 6.04, 14.89], [11.61, 14.99, 0.96], [9.8, 12.42, 2.29], [11.29, 9.43, 7.73], [7.68, 9.79, 11.51], [0.48, 10.33, 8.54], [8.03, 13.64, 10.3], [7.74, 1.02, 6.84], [6.01, 8.16, 3.31], [9.98, 11.51, 9.46], [1.3, 6.22, 10.21], [7.22, 5.54, 6.24], [4.0, 8.85, 14.13], [10.0, 3.58, 9.51], [12.45, 2.15, 12.73], [14.55, 2.95, 1.41], [8.8, 14.32, 4.11], [5.81, 5.53, 11.27], [3.44, 9.02, 11.44], [3.73, 3.33, 1.57], [4.64, 4.45, 5.81], [1.19, 14.52, 6.31], [10.62, 3.9, 1.12], [7.52, 6.35, 14.45], [10.9, 3.87, 5.46], [4.43, 11.99, 5.3], [12.82, 5.08, 2.59], [14.36, 2.1, 6.34], [7.26, 8.31, 9.22], [13.08, 6.91, 12.06], [9.85, 6.57, 12.87], [7.68, 3.13, 3.04], [1.7, 5.54, 14.08], [6.85, 1.39, 11.32], [9.42, 7.41, 1.86], [13.57, 8.4, 8.9], [2.65, 12.83, 10.01]]}}, "density": {"method": "The volume that VASP's r²SCAN+rVV10 gave after the learned potential's quench.", "known_error": "It was about 4% under the measured density in 32 chalcogenide glasses and films.", "g_per_cm3": 5.53}, "thermal_conductivity": {"method": "Calculated by the harmonic theory of Allen and Feldman, in r²SCAN+rVV10 without spin, by our plane-wave PAW DFT code. That relaxed the cell's atoms again at its volume, to 0.003 eV/Å, and found its force constants by perturbation theory, at 300 eV and Γ. They were interpolated to 4×4×4 wavevectors. The long-ranged forces of the Born charges are left out in this cell, where the filled and empty levels at that k-point, which may be a defect's, lie within 0.5 eV, and the levels there are smeared by 0.05 eV. A mode's diffusivity sums its couplings to the others by the heat flux, and we gave that sum's delta function a Gaussian's standard deviation of 0.26 meV, which is four spacings of the lower half of the modes. The modes have Bose–Einstein statistics, and the structure is frozen at every temperature. Anharmonicity, the long free paths of sound waves, any electrons' heat and a film's interfaces are left out.", "known_error": "It usually reads low, and it failed its check on changes. For about 35 chalcogenide glasses and films at room temperature, it gave a median of about 0.75 of the measured value, and 0.6 to 1.15 for eight in ten. Most bulk selenides read about 0.7, as did Ge₂Sb₂Te₅, the best-measured film, while one laboratory's films and two Te-rich glasses mostly read high. It followed the changes among bulk Ge–Ga–Se glasses, but among like tellurides it did worse than assuming none. Other temperatures are unchecked, and many such glasses soften or crystallise below 600 K.", "cautions": ["Some of these results are doubtful; see the notes after them."], "at_300_k_w_per_m_k": 0.14, "along_x_y_and_z_at_300_k_w_per_m_k": [0.148, 0.146, 0.125], "by_temperature_w_per_m_k": {"100 K": 0.133, "150 K": 0.137, "200 K": 0.139, "250 K": 0.139, "300 K": 0.14, "400 K": 0.14, "500 K": 0.14, "600 K": 0.141}, "notes_on_the_results": {"cautions": ["In this cell, some interpolated modes away from Γ are imaginary, and are left out."]}}, "run_times": ["r²SCAN+rVV10 relaxation, perturbation theory and Allen–Feldman sums in our DFT code (100 atoms): 2,947 s on 16 vCPUs (AMD EPYC)."]}